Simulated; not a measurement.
{"formula": "Mn3Sn", "space_group": "Pm-3n", "property": "optical response and colour of a metal", "method": {"name": "r²SCAN", "program": "dft", "known_error": "In our tests on 21 metals, its reflectance near 633 nm missed the measured one by 4 percentage points in the median, but by 19 to 28 in copper, TiN and AuAl₂, and in an earlier test by 38 in VN."}, "notes": ["The spectrum is that of independent particles, without local fields or spin–orbit coupling. The free electrons' damping isn't calculated, but taken as 0.1 eV. The transitions between bands are smeared by 0.1 eV, and their lifetimes, which would smooth peaks and dips, are left out.", "A reflectance is a flat surface's at normal incidence, and the colour is that of its mirror reflection in daylight. They and ε are means over polarisations. The film is free-standing and has that mean ε, and the sunlight is AM1.5G. The sphere is far smaller than the wavelength, and a value for a range is a mean over photon energy.", "These are the figures of the magnetic order that is given, and can change much with that order. The plasma energy and colour can be far off if the moments are false. Its magnetic order, with its orbitals, has less symmetry than the structure, and so adds to any difference between polarisations. Domains, or warmth, would average that part out.", "The lowest plasmon is taken as the first energy at which ε₁ rises through zero with an ε₂ under 2, or under 5 if that zero is sharp. The strongest peak of energy loss can lie far higher. Over 8 eV ε₁ often grazes zero, so the plasmon can be many eV wide, and another zero could have counted. Its energy hasn't been tested against measurement.", "The remaining notes are on the crystal's structure and ground state.", "r²SCAN can give a metal moments that are too large, or that the real one lacks, and can choose the wrong order.", "r²SCAN's large moments on Mn made several metals' volumes over 5% too large in our tests."], "caution": "The crystal's structure or ground state is in some doubt; see the notes after the results.", "values": {"unscreened_plasma_energy_of_free_electrons_eV": 3.46, "polarisation_of_plasmon_and_onset": "in the direction in which the crystal conducts best", "lowest_plasmon_eV": 16.04, "interband_onset_eV": null, "reflectance_percent": {"450 nm": 47, "550 nm": 53, "633 nm": 57, "650 nm": 58}, "permittivity_at_633_nm": {"ε1": -3.8, "ε2": 19}, "interband_ε2": {"0.5 eV": 50, "0.75 eV": 44, "1 eV": 35, "1.25 eV": 32, "1.5 eV": 26, "2 eV": 18, "3 eV": 11, "5 eV": 9.3}, "plasmonic_quality_−ε1/ε2_at_633_nm": 0.2, "colour_CIELAB": {"L*": 78, "a*": 1, "b*": 7, "C*": 7}, "sunlight_absorbed_by_an_opaque_piece_percent": 43, "daylight_through_a_10_nm_film_percent": 27, "width_of_hyperbolic_range_eV": null, "absorption_of_a_small_sphere_in_water_um2_per_um3": {"400 to 700 nm": 19, "700 to 1350 nm": 4.9}, "mean_interband_ε2_from_800_to_2500_nm": 37}, "structure": {"cell": {"a": 5.118}, "sites": [["Mn", "6c", 0.25, 0, 0.5], ["Sn", "2a", 0, 0, 0]], "relaxed_in": "r²SCAN", "starting_structure": "a calculated one from the Alexandria database"}, "ground_state": {"method": "r²SCAN", "program": "dft", "energy_above_hull_meV_per_atom": 51, "magnetic_order": "ferrimagnetic"}, "notes_on_the_results": {"notes": ["The free electrons' plasma energy is 3.46 eV (4.1 along c, 3.1 along b and 3.1 along a). The plasmon is given for light polarised in the direction in which the crystal conducts best. With the transitions between bands, the lowest plasmon lies at 16.04 eV, where that polarisation's ε₁ rises through zero and ε₂, with the free electrons' part, is 0.55.", "For light polarised in the direction in which the crystal conducts best, the ε₂ of the transitions between bands is already over 1 at 0.3 eV, the lowest energy that is looked at, so no onset is given. A clear window, in which it stays under 1 just above the plasmon, is looked for only where the plasmon lies under 5 eV.", "At 633 nm, depending on the polarisation, the reflectance runs from 56 to 60%, a contrast of 4 points.", "The absorption of a small sphere of it in water has no strong, clear peak between 0.5 and 5 eV, but rises to 53 μm² per μm³ by 5 eV. The sphere's plasmon needs ε₁ near −3.5 and a small ε₂.", "From 2.86 eV to 4.97 eV, ε₁ is negative for one polarisation and positive for another, and that is the widest of several such stretches. But to count as hyperbolic it has to be larger in size than ε₂ in both, and no such range is 0.05 eV wide. Within that stretch it comes nearest at 4.35 eV, where ε is −0.85 + 7.6i along c and 0.97 + 8.9i along b.", "The order of its spins splits polarisations that the structure makes alike, so its contrast between polarisations and any hyperbolic range may owe something to that order, and aren't given as values.", "The remaining notes are on the crystal's structure and ground state.", "The crystal lies 51 meV per atom above another structure of this formula, one built by analogy with a form of Ni₃Sn, in space group Pm-3m.", "Another structure of this formula, a measured one (COD 1522909) in space group P6_3/mmc, lies 34 meV per atom below the crystal.", "In its magnetic order, a distortion strains the crystal by up to 0.9% and shifts atoms by up to 0.03 Å, which is averaged out in the structure that is given."]}, "run_times": {"this_property": ["r²SCAN single point with independent-particle optics (8 atoms, 686 k-points, 135 bands, k·p interpolation between the k-points, spin-polarised): 4.7 min on 4 vCPUs (Intel Xeon)."]}}